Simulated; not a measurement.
{"formula": "Cu3NbSe4", "space_group": "P-43m", "property": "relaxed structure and ground state", "method": {"name": "BLYP", "program": "dft", "in_general": "The crystal is relaxed with density functional theory in a plane-wave PAW code, using BLYP, a GGA functional, with spin. DFT starts from a learned potential's guess (PET-MAD or PET-OMat) where that lies near the starting structure, and from the starting structure too where the guess goes far. A few collinear magnetic orders are tried wherever a moment survives, and the relaxation keeps the starting symmetry unless such an order lowers it. All this is at 0 K, for perfectly ordered crystals, without zero-point energy, spin–orbit coupling, a Hubbard U or long-range dispersion forces."}, "values": {"volume_Å3_per_atom": 25.54, "density_g_per_cm3": 4.87, "formation_energy_eV_per_atom": -0.584, "band_gap_eV": 1.36, "least_direct_gap_eV": 1.77, "magnetic_order": "none"}, "structure": {"cell": {"a": 5.89}, "sites": [["Cu", "3c", 0, 0.5, 0.5], ["Nb", "1b", 0.5, 0.5, 0.5], ["Se", "4e", 0.2569, 0.2569, 0.2569]], "relaxed_in": "BLYP", "starting_structure": "a calculated one from the Materials Project", "before_relaxation": {"space_group": "P-43m", "cell": {"a": 5.665}, "sites": [["Cu", "3c", 0, 0.5, 0.5], ["Nb", "1b", 0.5, 0.5, 0.5], ["Se", "4e", 0.2499, 0.2499, 0.2499]]}}, "notes_on_the_results": {"notes": ["Relaxed Cu₃NbSe₄: space group P-43m, 8 atoms in the primitive cell, 25.54 Å³ per atom, 4.87 g/cm³", "Neighbours: Cu has 4 Se at 2.53 Å and 2 Nb at 2.94 Å [CuSe₄ tetrahedron]. Nb has 4 Se at 2.48 Å and 6 Cu at 2.94 Å [NbSe₄ tetrahedron]. Se has 1 Nb at 2.48 Å and 3 Cu at 2.53 Å.", "Formation energy: −0.584 eV per atom, from fcc Cu (space group Fm-3m), bcc Nb (space group Im-3m) and trigonal Se (space group P3_121).", "Magnetism: no moments survive from a start with parallel spins.", "Band gap (BLYP): 1.36 eV, indirect, from R to X. The least direct gap is 1.77 eV, at a point near k = (0.5, 0.5, 0.24). Here k is in the reciprocal axes of the conventional cell."]}, "run_times": {"this_calculation": ["BLYP single point, 2 runs (8 atoms): 6 s (256 k-points) and 7 s (54 k-points, spin-polarised) on 4 vCPUs (AMD EPYC).", "BLYP relaxation (8 atoms, 54 k-points, 5 steps): 9 s on 4 vCPUs (AMD EPYC).", "BLYP single point with band energies, 2 runs (8 atoms, 54 k-points): 6 s (bands at 13 k-points) and 9 s (bands at 19 k-points) on 4 vCPUs (AMD EPYC).", "Together these used 2.5 vCPU-minutes."]}}